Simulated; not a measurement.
{"formula": "CoZn2", "space_group": "Cmcm", "property": "plasma frequency and Fermi velocity", "method": {"name": "r²SCAN", "program": "The DFT code and BoltzTraP2 26.3.1", "known_error": "In our tests on 28 metals, its plasma frequencies missed the measured ones by 13% in the median and were mostly too high, most of all in the magnets Fe and FeSn, at 1.7 and 2.6 times the measured."}, "notes": ["BoltzTraP2 interpolated the bands from 2752 irreducible k-points. The sums over the Fermi surface are at 300 K, without spin–orbit coupling, averaged over magnetic domains. The plasma frequency is Drude's, unscreened. All electrons are taken to have one mean free path λ, which isn't calculated. Correlations that make electrons heavier are left out.", "These are the figures of the magnetic order that is given, and can change much with that order.", "The remaining notes are on the crystal's structure and ground state.", "r²SCAN puts the magnetic metals Cr, Fe and Co too low in energy beside many of their compounds, so one that has been made can seem unstable, most of all where that element is among its competing phases.", "r²SCAN can give a metal moments that are too large, or that the real one lacks, and can choose the wrong order."], "caution": "The crystal's structure or ground state is in some doubt; see the notes after the results.", "values": {"plasma_frequency_eV": 2.81, "rms_fermi_velocity_1e5_m_per_s": 3.94, "resistivity_times_mean_free_path_1e-16_ohm_m2": 27.3, "lowest_plasma_frequency_eV": 2.14, "highest_plasma_frequency_eV": 3.37, "resistivity_times_mean_free_path_along_best_axis_1e-16_ohm_m2": 20.0, "resistivity_times_mean_free_path_along_worst_axis_1e-16_ohm_m2": 38.4}, "structure": {"cell": {"a": 2.556, "b": 13.703, "c": 4.25}, "sites": [["Co", "4c", 0, 0.1149, 0.25], ["Zn", "4c", 0, 0.4479, 0.25], ["Zn", "4c", 0, 0.7798, 0.25]], "relaxed_in": "r²SCAN", "starting_structure": "a calculated one from the Open Quantum Materials Database"}, "ground_state": {"method": "r²SCAN", "program": "dft", "energy_above_hull_meV_per_atom": 74, "magnetic_order": "antiferromagnetic"}, "notes_on_the_results": {"notes": ["The plasma frequency is 3.37 eV along c, 2.77 along b and 2.14 along a, with a root mean square of 2.81. On their own k-mesh, these sums have 0.24 states per eV and atom at the Fermi level.", "The resistivity times λ is 20.0 × 10⁻¹⁶ Ω m² along c, 29.5 along b and 38.4 along a, with a harmonic mean of 27.3.", "The remaining notes are on the crystal's structure and ground state.", "In its magnetic order, a distortion shifts atoms by up to 0.03 Å, which is averaged out in the structure that is given."]}, "run_times": {"this_property": ["r²SCAN single point with band energies, 11 runs (12 atoms, 640 k-points, spin-polarised): from 27 s (bands at 137 k-points) to 55 s (bands at 389 k-points) on 16 vCPUs (AMD EPYC), summing to 7.7 min.", "BoltzTraP2, band interpolation and Boltzmann transport, 4 runs (12 atoms, 12 bands): from 7 s (389 irreducible k-points) to 58 s (2,752 irreducible k-points) on 4 vCPUs (AMD EPYC), summing to 87 s.", "Together these used 2.1 vCPU-hours."]}}